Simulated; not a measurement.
{"pair": "Ti–Xe", "atomic_numbers": [22, 54], "series": ["Short-range repulsion between Ti and another atom", "Short-range repulsion between Xe and another atom"], "about": "The energy of two neutral atoms as they're pushed together, over that of the separate atoms in the same method. It sets how an ion scatters and slows in plasma etching, sputtering and implantation. Each value is that of the lowest electronic state found with the nuclei at rest. A real collision can be too fast to stay in that state, and can eject electrons, and in a solid the neighbours change the last few eV.", "method": "All-electron calculations in PySCF, spin-unrestricted, with scalar relativity (spin-free X2C), Gaussian nuclei, density fitting and no spin–orbit coupling. The basis is Dyall's uncontracted all-electron triple-zeta one, to which we added even-tempered diffuse functions, and d and f functions in its gaps. It has no counterpoise correction. Of the functionals, r²SCAN is the main one, and only ωB97M-V has a term for dispersion.", "search": "At each distance r²SCAN searched the spins and the numbers of filled σ, π, δ and φ orbitals, in the like double-zeta basis, with real orbitals and the symmetry C2v. It moved one electron at a time, tried the neighbouring distances' configurations and orbitals, and tried opposite spins on the two atoms. The other methods ranked up to twelve of its configurations within 2 eV of its lowest, in that basis. Its own lowest few and each of theirs were then run in the triple-zeta basis, where each method gives its lowest. They all start from r²SCAN's orbitals, so they can miss a state that it puts higher or lacks, as where Hartree–Fock would part the two spins further, or slide into another of the same symmetry. No solution's stability was tested, so one may be a saddle point, and too high. For each free atom, up to eight within 2 eV were run in every method. A d-block atom was also run from every high-spin filling of its s and d orbitals, and of their hybrids. Under about 100 eV, Hartree–Fock then made a like search of its own for the pair, and gives the lower of its two results. MP2 and CCSD(T) weren't run on that search's states.", "correlated_methods": "CCSD(T) is unrestricted MP2 in the triple-zeta basis, plus the difference between CCSD(T) and MP2 in the double-zeta one, without its highest empty orbitals. For the pair it's the lowest over the configurations that are lowest in r²SCAN, ωB97M-V or MP2. A run with an amplitude over 0.6 has broken down, and isn't counted, for the pair or for an atom. CCSD(T) also needs the same Hartree–Fock determinant in both bases. So under 100 eV it isn't given where a jump in the difference between their MP2 correlation energies suggests otherwise, as at about 0.2% of points. MP2 and CCSD(T) correlate the outer 30 of the 76 electrons, and are given only at distances where a gap still lies between those and the rest. In MP2 tests of four heavy pairs that freeze shallow shells, that raised the repulsion by up to 4% at 20 to 110 eV, and by up to 16% at a few eV.", "formulas": "ZBL, Kr–C and Molière aren't calculations of this pair. They're the general screened Coulomb formulas that simulators of sputtering and implantation use, with the last two on Firsov's screening length, as in SDTrimSP's manual (Mutzke et al., report IPP 2019-02).", "numerical_checks": "A sample of 89 pairs was searched again, about twice as widely. Atoms with open d shells are the hardest to search, and there is one such atom in 39 of those pairs, and two in 14. Of the sample's 1845 distances, the second search was over 0.05 eV lower at 5 (at worst by 0.08 eV, for Mg–La at 2.2 Å, or 4% of its energy of 2.11 eV), and the first at 4 (at worst by 0.12 eV, for Br–Zr at 2 Å, or 7.1% of its energy of -1.67 eV). At 24 test geometries of 12 pairs, a much finer grid, exact integrals on the same density, and dropping fewer nearly dependent functions each moved r²SCAN's repulsion by at most 0.004 eV, and at most 0.7%.", "lab_check": "This sort of pair hasn't been checked against measurements, which we have only for pairs of noble gases. Pairs of noble gases missed our check against 26 curves of 14 pairs, which were fitted to the scattering of fast beams between 1954 and 1974, and mostly come from one review (Leonas, Sov. Phys. Usp. 15, 266 (1973)). At the middles of those curves, from 0.4 to 78 eV, r²SCAN's closest approach is off by a mean 5.4% (the mark was 5%, the signed mean is +3.7% and the worst 13%), CCSD(T)'s by 5.4% and the ZBL formula's by 9.7%. In its changes between pairs, of a mean 0.61 Å, r²SCAN is off by 21% (the mark was a third), with the right sign in 219 of the 222 over 0.1 Å.", "doubts": ["CCSD(T) puts the free Ti atom's configuration that is lowest in r²SCAN 0.9 eV over another. So the two methods' curves end in unlike atoms, and r²SCAN's last few eV are less sure, as are the formulas' errors against them.", "Some of these results are doubtful; see the notes after them."], "free_atoms_in_r²SCAN": {"Ti": {"spin": 4, "highest_filled_level_eV": -2.77, "spin_in_other_methods": {"PBE0": 2, "ωB97M-V": 2, "Hartree–Fock": 2, "MP2": 2, "CCSD(T)": 2}}, "Xe": {"spin": 0, "highest_filled_level_eV": -8.59}}, "energies_eV": [{"distance_Å": 0.25, "r²SCAN": 11878.6, "LDA": 11850.5, "PBE0": 11873.1, "ωB97M-V": 11879.4, "Hartree–Fock": 11899.3, "ZBL": 11975.4, "Kr–C": 11541.3, "Molière": 11632.6}, {"distance_Å": 0.3, "r²SCAN": 7644.2, "LDA": 7622.4, "PBE0": 7640.1, "ωB97M-V": 7645.0, "Hartree–Fock": 7658.1, "ZBL": 7729.2, "Kr–C": 7477.3, "Molière": 7829.8}, {"distance_Å": 0.35, "r²SCAN": 5167.6, "LDA": 5149.1, "PBE0": 5164.9, "ωB97M-V": 5169.1, "Hartree–Fock": 5181.8, "ZBL": 5209.7, "Kr–C": 5046.9, "Molière": 5513.3}, {"distance_Å": 0.4, "r²SCAN": 3641.6, "LDA": 3625.1, "PBE0": 3639.2, "ωB97M-V": 3643.0, "Hartree–Fock": 3655.0, "MP2": 3649.1, "CCSD(T)": 3650.0, "ZBL": 3632.4, "Kr–C": 3515.2, "Molière": 4006.4}, {"distance_Å": 0.45, "r²SCAN": 2655.1, "LDA": 2640.2, "PBE0": 2653.0, "ωB97M-V": 2656.5, "Hartree–Fock": 2668.5, "MP2": 2661.7, "CCSD(T)": 2663.0, "ZBL": 2602.5, "Kr–C": 2511.0, "Molière": 2977.8}, {"distance_Å": 0.5, "r²SCAN": 1961.9, "LDA": 1949.2, "PBE0": 1960.2, "ωB97M-V": 1963.4, "Hartree–Fock": 1974.3, "MP2": 1968.0, "CCSD(T)": 1969.2, "ZBL": 1906.4, "Kr–C": 1831.7, "Molière": 2250.3}, {"distance_Å": 0.6, "r²SCAN": 1086.0, "LDA": 1076.6, "PBE0": 1085.2, "ωB97M-V": 1087.9, "Hartree–Fock": 1097.1, "MP2": 1090.5, "CCSD(T)": 1091.9, "ZBL": 1077.6, "Kr–C": 1025.3, "Molière": 1331.1}, {"distance_Å": 0.7, "r²SCAN": 644.4, "LDA": 636.8, "PBE0": 644.2, "ωB97M-V": 646.4, "Hartree–Fock": 656.0, "MP2": 647.7, "CCSD(T)": 649.6, "ZBL": 641.9, "Kr–C": 604.8, "Molière": 813.2}, {"distance_Å": 0.8, "r²SCAN": 411.2, "LDA": 404.9, "PBE0": 411.3, "ωB97M-V": 413.2, "Hartree–Fock": 422.7, "MP2": 413.4, "CCSD(T)": 415.7, "ZBL": 397.5, "Kr–C": 370.9, "Molière": 507.9}, {"distance_Å": 0.9, "r²SCAN": 275.0, "LDA": 269.5, "PBE0": 275.1, "ωB97M-V": 276.7, "Hartree–Fock": 285.6, "MP2": 276.3, "CCSD(T)": 278.6, "ZBL": 253.7, "Kr–C": 234.2, "Molière": 322.4}, {"distance_Å": 1.0, "r²SCAN": 187.0, "LDA": 182.0, "PBE0": 186.9, "ωB97M-V": 188.2, "Hartree–Fock": 195.5, "MP2": 187.6, "CCSD(T)": 189.6, "ZBL": 166.0, "Kr–C": 151.1, "Molière": 207.2}, {"distance_Å": 1.1, "r²SCAN": 126.1, "LDA": 122.2, "PBE0": 126.2, "ωB97M-V": 127.4, "Hartree–Fock": 133.4, "MP2": 126.7, "CCSD(T)": 128.1, "ZBL": 111.0, "Kr–C": 99.19, "Molière": 134.6}, {"distance_Å": 1.2, "r²SCAN": 85.7, "LDA": 82.24, "PBE0": 85.69, "ωB97M-V": 86.65, "Hartree–Fock": 91.76, "MP2": 85.93, "CCSD(T)": 87.15, "ZBL": 75.58, "Kr–C": 65.94, "Molière": 88.13}, {"distance_Å": 1.3, "r²SCAN": 60.01, "LDA": 56.95, "PBE0": 59.97, "ωB97M-V": 60.94, "Hartree–Fock": 65.44, "MP2": 60.09, "CCSD(T)": 61.22, "ZBL": 52.37, "Kr–C": 44.28, "Molière": 58.11}, {"distance_Å": 1.4, "r²SCAN": 42.18, "LDA": 39.56, "PBE0": 42.15, "ωB97M-V": 43.07, "Hartree–Fock": 46.84, "MP2": 42.2, "CCSD(T)": 43.25, "ZBL": 36.86, "Kr–C": 29.98, "Molière": 38.55}, {"distance_Å": 1.5, "r²SCAN": 29.82, "LDA": 27.24, "PBE0": 29.75, "ωB97M-V": 30.38, "Hartree–Fock": 34.06, "MP2": 29.57, "CCSD(T)": 30.52, "ZBL": 26.32, "Kr–C": 20.43, "Molière": 25.7}, {"distance_Å": 1.6, "r²SCAN": 20.96, "LDA": 18.66, "PBE0": 20.84, "ωB97M-V": 21.38, "Hartree–Fock": 25.0, "MP2": 20.6, "CCSD(T)": 21.48, "ZBL": 19.04, "Kr–C": 13.99, "Molière": 17.21}, {"distance_Å": 1.8, "r²SCAN": 10.32, "LDA": 8.537, "PBE0": 10.28, "ωB97M-V": 10.67, "Hartree–Fock": 13.47, "MP2": 10.32, "CCSD(T)": 10.77, "ZBL": 10.32, "Kr–C": 6.655, "Molière": 7.808}, {"distance_Å": 2.0, "r²SCAN": 4.94, "LDA": 3.716, "PBE0": 5.017, "ωB97M-V": 5.347, "Hartree–Fock": 7.364, "MP2": 5.417, "CCSD(T)": 5.487, "ZBL": 5.821, "Kr–C": 3.208, "Molière": 3.586}, {"distance_Å": 2.2, "r²SCAN": 2.27, "LDA": 1.383, "PBE0": 2.352, "ωB97M-V": 2.726, "Hartree–Fock": 4.165, "MP2": 2.82, "CCSD(T)": 2.842, "ZBL": 3.387, "Kr–C": 1.563, "Molière": 1.664}, {"distance_Å": 2.4, "r²SCAN": 0.981, "LDA": 0.326, "PBE0": 1.073, "ωB97M-V": 1.472, "Hartree–Fock": 2.517, "MP2": 1.546, "CCSD(T)": 1.544, "ZBL": 2.019, "Kr–C": 0.768, "Molière": 0.778}, {"distance_Å": 2.6, "r²SCAN": 0.384, "LDA": -0.099, "PBE0": 0.486, "ωB97M-V": 0.869, "Hartree–Fock": 1.64, "MP2": 0.929, "CCSD(T)": 0.913, "ZBL": 1.227, "Kr–C": 0.38, "Molière": 0.367}, {"distance_Å": 2.8, "r²SCAN": 0.121, "LDA": -0.236, "PBE0": 0.232, "ωB97M-V": 0.56, "Hartree–Fock": 1.107, "MP2": 0.578, "CCSD(T)": 0.577, "ZBL": 0.756, "Kr–C": 0.189, "Molière": 0.174}, {"distance_Å": 3.0, "r²SCAN": 0.012, "LDA": -0.255, "PBE0": 0.129, "ωB97M-V": 0.375, "Hartree–Fock": 0.779, "MP2": 0.364, "CCSD(T)": 0.376, "ZBL": 0.471, "Kr–C": 0.095, "Molière": 0.083}], "closest_approach": {"about": "The turning point of a head-on collision with that energy in the centre-of-mass frame, by interpolating each method's energies.", "values": [{"energy_eV": 1, "distance_Å": {"r²SCAN": 2.396, "LDA": 2.255, "PBE0": 2.418, "ωB97M-V": 2.543, "Hartree–Fock": 2.856, "MP2": 2.57, "CCSD(T)": 2.563, "ZBL": 2.684, "Kr–C": 2.325, "Molière": 2.334}, "formulas'_errors_in_%_of_r²SCAN's_distance": {"ZBL": 12.0, "Kr–C": -2.9, "Molière": -2.6}, "of_the_methods_but_Hartree–Fock": {"spread_in_%_of_r²SCAN's_distance": 13.2, "against_ZBL": "all stop the atoms closer together"}}, {"energy_eV": 3, "distance_Å": {"r²SCAN": 2.13, "LDA": 2.047, "PBE0": 2.137, "ωB97M-V": 2.171, "Hartree–Fock": 2.327, "MP2": 2.18, "CCSD(T)": 2.183, "ZBL": 2.246, "Kr–C": 2.019, "Molière": 2.046}, "formulas'_errors_in_%_of_r²SCAN's_distance": {"ZBL": 5.5, "Kr–C": -5.2, "Molière": -3.9}, "of_the_methods_but_Hartree–Fock": {"spread_in_%_of_r²SCAN's_distance": 6.4, "against_ZBL": "all stop the atoms closer together"}}, {"energy_eV": 10, "distance_Å": {"r²SCAN": 1.809, "LDA": 1.76, "PBE0": 1.808, "ωB97M-V": 1.819, "Hartree–Fock": 1.898, "MP2": 1.809, "CCSD(T)": 1.822, "ZBL": 1.811, "Kr–C": 1.69, "Molière": 1.737}, "formulas'_errors_in_%_of_r²SCAN's_distance": {"ZBL": 0.1, "Kr–C": -6.6, "Molière": -4.0}, "of_the_methods_but_Hartree–Fock": {"spread_in_%_of_r²SCAN's_distance": 3.4, "against_ZBL": "they disagree on the sign"}}, {"energy_eV": 30, "distance_Å": {"r²SCAN": 1.498, "LDA": 1.474, "PBE0": 1.498, "ωB97M-V": 1.504, "Hartree–Fock": 1.541, "MP2": 1.496, "CCSD(T)": 1.505, "ZBL": 1.461, "Kr–C": 1.4, "Molière": 1.462}, "formulas'_errors_in_%_of_r²SCAN's_distance": {"ZBL": -2.5, "Kr–C": -6.6, "Molière": -2.4}, "of_the_methods_but_Hartree–Fock": {"spread_in_%_of_r²SCAN's_distance": 2.0, "against_ZBL": "all stop the atoms farther apart"}}, {"energy_eV": 100, "distance_Å": {"r²SCAN": 1.159, "LDA": 1.15, "PBE0": 1.159, "ωB97M-V": 1.162, "Hartree–Fock": 1.176, "MP2": 1.16, "CCSD(T)": 1.164, "ZBL": 1.127, "Kr–C": 1.098, "Molière": 1.17}, "formulas'_errors_in_%_of_r²SCAN's_distance": {"ZBL": -2.8, "Kr–C": -5.3, "Molière": 0.9}, "of_the_methods_but_Hartree–Fock": {"spread_in_%_of_r²SCAN's_distance": 1.2, "against_ZBL": "all stop the atoms farther apart"}}, {"energy_eV": 300, "distance_Å": {"r²SCAN": 0.878, "LDA": 0.873, "PBE0": 0.878, "ωB97M-V": 0.879, "Hartree–Fock": 0.887, "MP2": 0.879, "CCSD(T)": 0.881, "ZBL": 0.862, "Kr–C": 0.845, "Molière": 0.916}, "formulas'_errors_in_%_of_r²SCAN's_distance": {"ZBL": -1.8, "Kr–C": -3.7, "Molière": 4.4}, "of_the_methods_but_Hartree–Fock": {"spread_in_%_of_r²SCAN's_distance": 0.9, "against_ZBL": "all stop the atoms farther apart"}}, {"energy_eV": 1000, "distance_Å": {"r²SCAN": 0.615, "LDA": 0.613, "PBE0": 0.615, "ωB97M-V": 0.615, "Hartree–Fock": 0.617, "MP2": 0.616, "CCSD(T)": 0.616, "ZBL": 0.614, "Kr–C": 0.605, "Molière": 0.657}, "formulas'_errors_in_%_of_r²SCAN's_distance": {"ZBL": -0.2, "Kr–C": -1.7, "Molière": 6.9}, "of_the_methods_but_Hartree–Fock": {"spread_in_%_of_r²SCAN's_distance": 0.4, "against_ZBL": "they disagree on the sign"}}, {"energy_eV": 3000, "distance_Å": {"r²SCAN": 0.4303, "LDA": 0.4294, "PBE0": 0.4302, "ωB97M-V": 0.4304, "Hartree–Fock": 0.431, "MP2": 0.4308, "CCSD(T)": 0.4308, "ZBL": 0.4282, "Kr–C": 0.4231, "Molière": 0.4487}, "formulas'_errors_in_%_of_r²SCAN's_distance": {"ZBL": -0.5, "Kr–C": -1.7, "Molière": 4.3}, "of_the_methods_but_Hartree–Fock": {"spread_in_%_of_r²SCAN's_distance": 0.3, "against_ZBL": "all stop the atoms farther apart"}}]}, "momentum_transfer_cross_section": {"about": "The classical scattering integral of 1 − cos θ over the impact area, at that energy in the centre-of-mass frame, by our own quadrature. A calculated curve counts only where it's positive, so the pair's attraction is left out. The nuclear stopping is the energy that the moving atom loses to one at rest, integrated over the impact area, and so is that area times half its loss in a head-on collision. It's for the elements' mean masses, and leaves out electronic stopping.", "values": [{"energy_eV": 100, "area_Å²": {"r²SCAN": 4.98, "LDA": 4.88, "PBE0": 4.97, "ωB97M-V": 5.0, "MP2": 4.96, "CCSD(T)": 5.01, "ZBL": 4.67, "Kr–C": 4.4, "Molière": 4.93}, "formulas'_errors_in_%_of_r²SCAN's_area": {"ZBL": -6.2, "Kr–C": -11.5, "Molière": -1.0}, "nuclear_stopping": {"Ti on Xe": {"energy_in_the_laboratory_eV": 136, "eV_Å²": {"r²SCAN": 266.0, "ZBL": 249.0}}, "Xe on Ti": {"energy_in_the_laboratory_eV": 374, "eV_Å²": {"r²SCAN": 729.0, "ZBL": 684.0}}}}, {"energy_eV": 300, "area_Å²": {"r²SCAN": 2.97, "LDA": 2.93, "PBE0": 2.97, "ωB97M-V": 2.98, "MP2": 2.97, "CCSD(T)": 2.99, "ZBL": 2.8, "Kr–C": 2.69, "Molière": 3.13}, "formulas'_errors_in_%_of_r²SCAN's_area": {"ZBL": -5.6, "Kr–C": -9.3, "Molière": 5.3}, "nuclear_stopping": {"Ti on Xe": {"energy_in_the_laboratory_eV": 409, "eV_Å²": {"r²SCAN": 476.0, "ZBL": 449.0}}, "Xe on Ti": {"energy_in_the_laboratory_eV": 1123, "eV_Å²": {"r²SCAN": 1310.0, "ZBL": 1230.0}}}}, {"energy_eV": 1000, "area_Å²": {"r²SCAN": 1.49, "LDA": 1.49, "PBE0": 1.49, "ωB97M-V": 1.5, "MP2": 1.5, "CCSD(T)": 1.5, "ZBL": 1.48, "Kr–C": 1.43, "Molière": 1.7}, "formulas'_errors_in_%_of_r²SCAN's_area": {"ZBL": -1.0, "Kr–C": -4.2, "Molière": 13.7}, "nuclear_stopping": {"Ti on Xe": {"energy_in_the_laboratory_eV": 1365, "eV_Å²": {"r²SCAN": 799.0, "ZBL": 791.0}}, "Xe on Ti": {"energy_in_the_laboratory_eV": 3743, "eV_Å²": {"r²SCAN": 2190.0, "ZBL": 2170.0}}}}, {"energy_eV": 3000, "area_Å²": {"r²SCAN": 0.762, "LDA": 0.759, "PBE0": 0.762, "ωB97M-V": 0.762, "MP2": 0.764, "CCSD(T)": 0.764, "ZBL": 0.753, "Kr–C": 0.733, "Molière": 0.851}, "formulas'_errors_in_%_of_r²SCAN's_area": {"ZBL": -1.2, "Kr–C": -3.8, "Molière": 11.6}, "nuclear_stopping": {"Ti on Xe": {"energy_in_the_laboratory_eV": 4094, "eV_Å²": {"r²SCAN": 1220.0, "ZBL": 1210.0}}, "Xe on Ti": {"energy_in_the_laboratory_eV": 11229, "eV_Å²": {"r²SCAN": 3350.0, "ZBL": 3310.0}}}}]}, "electronic_states": {"about": "In r²SCAN. The screening is the energy as a share of the bare nuclei's repulsion. The spin is the excess of electrons with one spin over those with the other, or 2S. Where S² is well over S(S + 1), the determinant mixes several spin states, and its spin needn't be the true ground state's. Other methods' spins are given where their lowest configuration's differs. A dipole is positive if the second atom's end is. The next configuration's energy is over the lowest's, and is given only where one that was run lies within 1 eV. It has to differ in its numbers of σ, π, δ or φ electrons, or of doubly filled orbitals.", "values": [{"distance_Å": 0.25, "screening": 0.174, "electrons": "30 σ, 30 π, 12 δ, 4 φ", "spin": 2, "S²": 2.01, "highest_filled_level_eV": -4.7, "dipole_D": 1.07, "starts_tried": 21}, {"distance_Å": 0.3, "screening": 0.134, "electrons": "30 σ, 32 π, 12 δ, 2 φ", "spin": 0, "S²": 1.0, "highest_filled_level_eV": -5.63, "dipole_D": 1.97, "spin_in_other_methods": {"LDA": 2, "PBE0": 2, "ωB97M-V": 2}, "starts_tried": 15}, {"distance_Å": 0.35, "screening": 0.106, "electrons": "30 σ, 32 π, 12 δ, 2 φ", "spin": 0, "S²": 1.48, "highest_filled_level_eV": -5.3, "dipole_D": 0.92, "spin_in_other_methods": {"LDA": 2, "PBE0": 2, "ωB97M-V": 2}, "next_configuration_eV": 0.96, "starts_tried": 21}, {"distance_Å": 0.4, "screening": 0.0852, "electrons": "31 σ, 32 π, 12 δ, 1 φ", "spin": 2, "S²": 2.0, "highest_filled_level_eV": -5.27, "dipole_D": -1.82, "starts_tried": 21}, {"distance_Å": 0.45, "screening": 0.0698, "electrons": "31 σ, 33 π, 12 δ", "spin": 2, "S²": 2.01, "highest_filled_level_eV": -3.79, "dipole_D": -1.87, "starts_tried": 18}, {"distance_Å": 0.5, "screening": 0.0573, "electrons": "31 σ, 33 π, 12 δ", "spin": 2, "S²": 2.01, "highest_filled_level_eV": -4.09, "dipole_D": -1.46, "starts_tried": 17}, {"distance_Å": 0.6, "screening": 0.0381, "electrons": "30 σ, 34 π, 12 δ", "spin": 2, "S²": 2.01, "highest_filled_level_eV": -2.11, "dipole_D": -5.4, "next_configuration_eV": 0.25, "starts_tried": 18}, {"distance_Å": 0.7, "screening": 0.0264, "electrons": "30 σ, 34 π, 12 δ", "spin": 2, "S²": 2.01, "highest_filled_level_eV": -3.27, "dipole_D": -3.63, "starts_tried": 15}, {"distance_Å": 0.8, "screening": 0.0192, "electrons": "30 σ, 34 π, 12 δ", "spin": 2, "S²": 2.0, "highest_filled_level_eV": -4.06, "dipole_D": -2.1, "starts_tried": 12}, {"distance_Å": 0.9, "screening": 0.0145, "electrons": "30 σ, 34 π, 12 δ", "spin": 2, "S²": 2.0, "highest_filled_level_eV": -4.3, "dipole_D": -0.93, "starts_tried": 19}, {"distance_Å": 1.0, "screening": 0.0109, "electrons": "30 σ, 34 π, 12 δ", "spin": 2, "S²": 2.0, "highest_filled_level_eV": -3.66, "dipole_D": 0.27, "spin_in_other_methods": {"Hartree–Fock": 4}, "next_configuration_eV": 0.11, "starts_tried": 21}, {"distance_Å": 1.1, "screening": 0.00811, "electrons": "31 σ, 34 π, 11 δ", "spin": 4, "S²": 6.01, "highest_filled_level_eV": -3.45, "dipole_D": 1.1, "next_configuration_eV": 0.23, "starts_tried": 23}, {"distance_Å": 1.2, "screening": 0.00601, "electrons": "32 σ, 34 π, 10 δ", "spin": 4, "S²": 6.07, "highest_filled_level_eV": -4.17, "dipole_D": 0.39, "next_configuration_eV": 0.87, "starts_tried": 19}, {"distance_Å": 1.3, "screening": 0.00456, "electrons": "33 σ, 33 π, 10 δ", "spin": 4, "S²": 6.02, "highest_filled_level_eV": -3.83, "dipole_D": -0.26, "next_configuration_eV": 0.24, "starts_tried": 23}, {"distance_Å": 1.4, "screening": 0.00345, "electrons": "33 σ, 33 π, 10 δ", "spin": 4, "S²": 6.03, "highest_filled_level_eV": -3.45, "dipole_D": -1.03, "next_configuration_eV": 0.23, "starts_tried": 21}, {"distance_Å": 1.5, "screening": 0.00261, "electrons": "33 σ, 33 π, 10 δ", "spin": 4, "S²": 6.02, "highest_filled_level_eV": -3.14, "dipole_D": -1.03, "spin_in_other_methods": {"LDA": 2, "PBE0": 2, "ωB97M-V": 2, "MP2": 2, "CCSD(T)": 2}, "next_configuration_eV": 0.03, "starts_tried": 30}, {"distance_Å": 1.6, "screening": 0.00196, "electrons": "34 σ, 33 π, 9 δ", "spin": 2, "S²": 2.28, "highest_filled_level_eV": -3.01, "dipole_D": -0.75, "spin_in_other_methods": {"Hartree–Fock": 4}, "next_configuration_eV": 0.05, "starts_tried": 23}, {"distance_Å": 1.8, "screening": 0.00109, "electrons": "33 σ, 34 π, 9 δ", "spin": 4, "S²": 6.01, "highest_filled_level_eV": -2.9, "dipole_D": -0.07, "spin_in_other_methods": {"LDA": 2, "PBE0": 2, "ωB97M-V": 2, "Hartree–Fock": 2, "MP2": 2, "CCSD(T)": 2}, "next_configuration_eV": 0.06, "starts_tried": 24}, {"distance_Å": 2.0, "screening": 0.000578, "electrons": "33 σ, 34 π, 9 δ", "spin": 4, "S²": 6.01, "highest_filled_level_eV": -2.79, "dipole_D": 0.76, "spin_in_other_methods": {"LDA": 2, "ωB97M-V": 2, "MP2": 2, "CCSD(T)": 2}, "next_configuration_eV": 0.23, "starts_tried": 22}, {"distance_Å": 2.2, "screening": 0.000292, "electrons": "33 σ, 34 π, 9 δ", "spin": 4, "S²": 6.01, "highest_filled_level_eV": -2.75, "dipole_D": 1.48, "spin_in_other_methods": {"ωB97M-V": 2, "MP2": 2, "CCSD(T)": 2}, "next_configuration_eV": 0.27, "starts_tried": 20}, {"distance_Å": 2.4, "screening": 0.000138, "electrons": "33 σ, 34 π, 9 δ", "spin": 4, "S²": 6.0, "highest_filled_level_eV": -2.73, "dipole_D": 1.92, "spin_in_other_methods": {"ωB97M-V": 2, "CCSD(T)": 2}, "next_configuration_eV": 0.23, "starts_tried": 20}, {"distance_Å": 2.6, "screening": 5.84e-05, "electrons": "33 σ, 34 π, 9 δ", "spin": 4, "S²": 6.0, "highest_filled_level_eV": -2.72, "dipole_D": 2.04, "spin_in_other_methods": {"ωB97M-V": 2, "Hartree–Fock": 2, "MP2": 2, "CCSD(T)": 2}, "next_configuration_eV": 0.19, "starts_tried": 20}, {"distance_Å": 2.8, "screening": 1.98e-05, "electrons": "33 σ, 34 π, 9 δ", "spin": 4, "S²": 6.0, "highest_filled_level_eV": -2.72, "dipole_D": 1.94, "spin_in_other_methods": {"ωB97M-V": 2, "Hartree–Fock": 2, "MP2": 2, "CCSD(T)": 2}, "next_configuration_eV": 0.15, "starts_tried": 20}, {"distance_Å": 3.0, "screening": 2.02e-06, "electrons": "33 σ, 34 π, 9 δ", "spin": 4, "S²": 6.0, "highest_filled_level_eV": -2.72, "dipole_D": 1.68, "spin_in_other_methods": {"ωB97M-V": 2, "Hartree–Fock": 2, "MP2": 2, "CCSD(T)": 2}, "next_configuration_eV": 0.11, "starts_tried": 20}]}, "convergence_with_the_basis": [{"distance_Å": 0.45, "r²SCAN_eV": {"double_zeta": 2698.0, "triple_zeta": 2655.1, "quadruple_zeta": 2648.1}, "triple_over_quadruple_in_%": 0.3}, {"distance_Å": 0.9, "r²SCAN_eV": {"double_zeta": 281.7, "triple_zeta": 275.0, "quadruple_zeta": 274.0}, "triple_over_quadruple_in_%": 0.4}, {"distance_Å": 1.5, "r²SCAN_eV": {"double_zeta": 30.16, "triple_zeta": 29.82, "quadruple_zeta": 29.75}, "triple_over_quadruple_in_%": 0.3}, {"distance_Å": 2.2, "r²SCAN_eV": {"double_zeta": 2.238, "triple_zeta": 2.27, "quadruple_zeta": 2.256}, "triple_over_quadruple_in_%": 0.6}], "against_VASP": {"about": "How close VASP's PAW files can come. These are other runs than those above: r²SCAN without spin and with Fermi smearing of 0.3 eV, for the pair and its atoms, so that both codes treat spin and occupations alike. The values are free energies. VASP had its PBE-made files, a cubic box of 11 Å and the stated cutoff. Its error is against PySCF with all electrons, and includes those of its frozen cores, its overlapping spheres, its cutoff and its box, and that of PySCF's basis. The box's reached 3.5% in tests with Cs, at 3 eV. VASP's error is given as a percentage only where the all-electron repulsion is over 3 eV. A null is a run that didn't converge or finish, as VASP's may not where its spheres overlap far.", "values": [{"distance_Å": 0.9, "all_electrons_eV": 274.3, "VASP_eV": {"Ti and Xe at 400 eV": 169.7, "Ti_pv and Xe at 400 eV": 324.1, "Ti_sv_GW and Xe_sv_GW at 900 eV": 313.0}, "error_in_%": {"Ti and Xe at 400 eV": -38.1, "Ti_pv and Xe at 400 eV": 18.2, "Ti_sv_GW and Xe_sv_GW at 900 eV": 14.1}}, {"distance_Å": 1.0, "all_electrons_eV": 186.1, "VASP_eV": {"Ti and Xe at 400 eV": 128.8, "Ti_pv and Xe at 400 eV": 223.5, "Ti_sv_GW and Xe_sv_GW at 900 eV": 198.3}, "error_in_%": {"Ti and Xe at 400 eV": -30.8, "Ti_pv and Xe at 400 eV": 20.1, "Ti_sv_GW and Xe_sv_GW at 900 eV": 6.5}}, {"distance_Å": 1.1, "all_electrons_eV": 125.6, "VASP_eV": {"Ti and Xe at 400 eV": 99.18, "Ti_pv and Xe at 400 eV": 153.7, "Ti_sv_GW and Xe_sv_GW at 900 eV": 130.7}, "error_in_%": {"Ti and Xe at 400 eV": -21.0, "Ti_pv and Xe at 400 eV": 22.3, "Ti_sv_GW and Xe_sv_GW at 900 eV": 4.1}}, {"distance_Å": 1.2, "all_electrons_eV": 85.61, "VASP_eV": {"Ti and Xe at 400 eV": 77.31, "Ti_pv and Xe at 400 eV": 106.4, "Ti_sv_GW and Xe_sv_GW at 900 eV": 89.25}, "error_in_%": {"Ti and Xe at 400 eV": -9.7, "Ti_pv and Xe at 400 eV": 24.3, "Ti_sv_GW and Xe_sv_GW at 900 eV": 4.3}}, {"distance_Å": 1.3, "all_electrons_eV": 59.95, "VASP_eV": {"Ti and Xe at 400 eV": 59.65, "Ti_pv and Xe at 400 eV": 73.46, "Ti_sv_GW and Xe_sv_GW at 900 eV": 61.84}, "error_in_%": {"Ti and Xe at 400 eV": -0.5, "Ti_pv and Xe at 400 eV": 22.5, "Ti_sv_GW and Xe_sv_GW at 900 eV": 3.1}}, {"distance_Å": 1.4, "all_electrons_eV": 41.65, "VASP_eV": {"Ti and Xe at 400 eV": 44.67, "Ti_pv and Xe at 400 eV": 50.13, "Ti_sv_GW and Xe_sv_GW at 900 eV": 42.4}, "error_in_%": {"Ti and Xe at 400 eV": 7.3, "Ti_pv and Xe at 400 eV": 20.4, "Ti_sv_GW and Xe_sv_GW at 900 eV": 1.8}}, {"distance_Å": 1.5, "all_electrons_eV": 28.81, "VASP_eV": {"Ti and Xe at 400 eV": 32.6, "Ti_pv and Xe at 400 eV": 34.11, "Ti_sv_GW and Xe_sv_GW at 900 eV": 29.03}, "error_in_%": {"Ti and Xe at 400 eV": 13.1, "Ti_pv and Xe at 400 eV": 18.4, "Ti_sv_GW and Xe_sv_GW at 900 eV": 0.8}}, {"distance_Å": 1.6, "all_electrons_eV": 19.95, "VASP_eV": {"Ti and Xe at 400 eV": 23.25, "Ti_pv and Xe at 400 eV": 23.19, "Ti_sv_GW and Xe_sv_GW at 900 eV": 19.98}, "error_in_%": {"Ti and Xe at 400 eV": 16.5, "Ti_pv and Xe at 400 eV": 16.2, "Ti_sv_GW and Xe_sv_GW at 900 eV": 0.2}}, {"distance_Å": 1.8, "all_electrons_eV": 9.48, "VASP_eV": {"Ti and Xe at 400 eV": 11.14, "Ti_pv and Xe at 400 eV": 10.72, "Ti_sv_GW and Xe_sv_GW at 900 eV": 9.447}, "error_in_%": {"Ti and Xe at 400 eV": 17.5, "Ti_pv and Xe at 400 eV": 13.1, "Ti_sv_GW and Xe_sv_GW at 900 eV": -0.4}}, {"distance_Å": 2.0, "all_electrons_eV": 4.397, "VASP_eV": {"Ti and Xe at 400 eV": 5.06, "Ti_pv and Xe at 400 eV": 4.917, "Ti_sv_GW and Xe_sv_GW at 900 eV": 4.366}, "error_in_%": {"Ti and Xe at 400 eV": 15.1, "Ti_pv and Xe at 400 eV": 11.8, "Ti_sv_GW and Xe_sv_GW at 900 eV": -0.7}}, {"distance_Å": 2.2, "all_electrons_eV": 1.985, "VASP_eV": {"Ti and Xe at 400 eV": 2.216, "Ti_pv and Xe at 400 eV": 2.215, "Ti_sv_GW and Xe_sv_GW at 900 eV": 1.962}}]}, "notes_on_the_results": {"doubts": ["CCSD(T) gave no result at 0.3 Å, as it or its Hartree–Fock run didn't converge, or its frozen orbitals had no gap above them in the smaller basis.", "At 2 Å a coupled-cluster amplitude is over 0.25, so one determinant describes the pair poorly, and MP2 and CCSD(T) are less sure there."]}, "run_times": ["a free atom's levels in PySCF, in r²SCAN and then Hartree–Fock, to choose its frozen core, 2 runs (1 atoms): 4 to 5 s each on 16 vCPUs (AMD EPYC).", "all-electron runs of a free atom in PySCF: a search of its configurations in r²SCAN, and then LDA, PBE0, ωB97M-V, Hartree–Fock, MP2 and CCSD(T), 2 runs (1 atoms): 33 to 135 s each on 16 vCPUs (AMD EPYC).", "all-electron runs of the pair at each distance in PySCF: a search of its configurations in r²SCAN, and then LDA, PBE0, ωB97M-V, Hartree–Fock, MP2 and CCSD(T) (2 atoms): 5,659 s on 32 vCPUs (AMD EPYC).", "a search of the pair's configurations, in all-electron Hartree–Fock in PySCF (2 atoms): 3,895 s on 16 vCPUs (AMD EPYC).", "all-electron runs of a free atom in PySCF, from each high-spin filling of its s and d orbitals: r²SCAN, LDA, PBE0, ωB97M-V, Hartree–Fock, MP2 and CCSD(T) (1 atoms): 83 s on 16 vCPUs (Intel Xeon).", "all-electron r²SCAN single points without spin in PySCF, of the pair and its atoms (2 atoms): 135 s on 16 vCPUs (AMD EPYC)."]}